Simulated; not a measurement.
{"formula": "MgNiF4", "space_group": "Cmmm", "property": "band gap and magnetic moments under pressure", "method": {"name": "r²SCAN+U (U = 2.4 eV on Ni), from cells of slightly less and more volume with the shape and atoms relaxed, at 0 K", "program": "dft", "known_error": "In our tests of r²SCAN on nine mostly stiff crystals without moments, the gap's dE/d ln V was on average 1.0 eV from the measured one and its dE/dP 7 meV per GPa, though a soft crystal's error per GPa can be many times that, and those tests say nothing of a magnet's slopes."}, "notes": ["The remaining notes are on the crystal's structure and ground state.", "In our tests on five chlorides and bromides, the gap in r²SCAN with a U was up to 1.5 eV too narrow. We have tested no fluoride, whose gap may be several eV too narrow.", "r²SCAN+U can choose the wrong magnetic order, or give one to a crystal that really has none."], "values": {"gap_slope_with_pressure_meV_per_GPa": 10.9, "gap_slope_with_log_volume_eV": -1.24, "least_direct_gap_slope_with_log_volume_eV": -1.25, "log_moment_slope_with_log_volume": -0.01, "hydrostatic_bulk_modulus_GPa": 114}, "structure": {"cell": {"a": 6.551, "b": 6.583, "c": 3.063}, "sites": [["Mg", "2a", 0, 0, 0], ["Ni", "2c", 0.5, 0, 0.5], ["F", "4h", 0.1947, 0, 0.5], ["F", "4i", 0, 0.301, 0]], "relaxed_in": "r²SCAN+U (U = 2.4 eV on Ni)", "starting_structure": "a calculated one from the Open Quantum Materials Database"}, "ground_state": {"method": "r²SCAN+U", "program": "dft", "energy_above_hull_meV_per_atom": 2, "band_gap_eV": 5.26, "magnetic_order": "antiferromagnetic"}, "notes_on_the_results": {"notes": ["With 2% less and more volume (steps of 0.02 in ln V), and the shape and atoms relaxed, in the same magnetic order, the pressure changes by +2.38 and −2.17 GPa, which is a bulk modulus of 114 GPa. Each 1% of volume changes a by 0.36%, b by 0.39% and c by 0.25%.", "The r²SCAN+U gap changes by +25 meV when squeezed and by −25 meV when stretched, so dE/d ln V is −1.24 eV and dE/dP is 10.9 meV per GPa.", "The gap stays direct, so the least direct gap has nearly the same slope.", "The integral of the spin density's size, which is 0.34 μB per atom, changes by +0.02% when squeezed and by −0.02% when stretched, so d ln m/d ln V is −0.01."]}, "run_times": {"this_property": ["r²SCAN+U relaxation in a fixed cell, 7 runs (12 atoms, 270 k-points, spin-polarised): from 11 s (1 step) to 22 s (3 steps) on 16 vCPUs (AMD EPYC), summing to 2.0 min.", "r²SCAN+U single point with band energies, 3 runs (12 atoms, 270 k-points, bands at 69 k-points, spin-polarised): 12 to 15 s each on 16 vCPUs (AMD EPYC), summing to 40 s.", "Together these used 42 vCPU-minutes."]}}